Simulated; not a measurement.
{"formula": "BiGa2S4", "space_group": "P4/nnc", "property": "point defect", "of": {"defect": "Br on S's site"}, "method": {"name": "HSE06 supercell at one k-point, with the atoms held where r²SCAN left them after a search in PBEsol, and corrected for its size", "program": "VASP 6.6.1, with our DFT code for the band gap and the permittivities, and pydefect 0.10.1 for the correction"}, "notes": ["Charges from +1 to −3 were calculated, in a supercell of 56 atoms whose images lie 10.7 Å apart. There, at one mean-value k-point, away from Γ, VASP relaxed 18 defect structures with PBEsol, and then, with r²SCAN, the best at each charge that the defect held. A relaxation stops, often at its first step in the second functional, once it is predicted to gain under 4 meV more in the first or 8 meV in the second, and that gain is counted. One that runs out of steps may have up to 50 meV left. The size correction (after Kumagai and Oba) uses a static permittivity of 9.1 to 17.3 by axis.", "Only the nearest neighbours are listed, so longer bonds may be left out.", "In such a compound of Bi, HSE06's gap may be too wide as well as too narrow, and the levels' depths err with it.", "The remaining notes are on the crystal's structure and ground state.", "Without spin–orbit coupling, the gap in r²SCAN of a compound of Pb, Bi or Po can be far wider than the real one, as it is in PbTe and Bi₂Te₃.", "With spin–orbit coupling a gap in r²SCAN is usually too narrow, so it needn't be nearer the real one than the gap without."], "caution": "Some of these results are doubtful; see the notes after them.", "values": {"host_band_gap_eV": 3.3, "stable_charges": null, "transition_levels": [{"charges": "+1/-1", "above_valence_band_eV": 2.31, "below_conduction_band_eV": 0.98}, {"charges": "-1/-3", "above_valence_band_eV": null, "below_conduction_band_eV": null}]}, "structure": {"origin_choice": 2, "cell": {"a": 7.594, "c": 12.113}, "sites": [["Bi", "4e", 0.25, 0.25, 0.1201], ["Ga", "4c", 0.25, 0.75, 0.75], ["Ga", "4d", 0.25, 0.75, 0], ["S", "16k", 0.0891, 0.5903, 0.6252]], "relaxed_in": "r²SCAN", "starting_structure": "a calculated one from the Materials Project"}, "ground_state": {"method": "r²SCAN", "program": "our DFT code", "energy_above_hull_meV_per_atom": 0, "magnetic_order": "none"}, "notes_on_the_results": {"notes": ["VASP then ran HSE06 on six of the defect's structures and on the perfect cell, with the atoms held. Those are the states that were stable in r²SCAN or might become so, and the hybrid hasn't tested any other charge. The valence-band top is the perfect cell's highest level, moved by r²SCAN's step from its k-point to the true top, and the gap of 3.3 eV is HSE06's by our DFT code. These values leave out spin–orbit coupling, which narrows the ground state's gap by 0.84 eV.", "The study in r²SCAN has these doubts. At a charge of −3, but for the move of the conduction-band bottom to HSE06's, electrons are bound hardly more deeply than in the perfect crystal, if at all, and may lie on the host. So that charge isn't counted. Whether a charge more negative than −1 is stable isn't known, since that turns on an energy that this method can't give. The hybrid ran only on its structures, so a level beside a charge of −3 isn't settled here either.", "As the Fermi level rises through the gap, the defect's charge seems to go from +1 to −1, then −3. (+1/−1) lies 2.31 eV above the valence-band top and 0.98 eV below the conduction-band bottom. It takes more than one electron at once (negative U), and there the charge 0 lies 0.34 eV higher. (−1/−3) isn't settled, and came out 2.78 eV above the valence-band top and 0.52 eV below the conduction-band bottom. It takes more than one electron at once (negative U), and there the charge −2 lies 0.20 eV higher.", "Counting from the valence-band top, the study from r²SCAN's energies, in the same gap, has (+1/−1) at 2.27 eV; (−1/−3) at 2.74 eV. Not all of that study's levels are settled.", "At a charge of +1, it has 2 Ga at 2.51 to 2.54 Å, where S had 2 Ga at 2.29 Å. At a charge of −1, it has 1 Ga at 2.45 Å, where S had 2 Ga at 2.29 Å (of which 1 Ga is now 3.08 Å away), and lies 1.1 Å off the site, and one Bi atom has moved 0.8 Å towards the defect's site. At a charge of −3, it has 2 Bi at 2.96 to 3.28 Å, 4 S at 3.20 to 3.55 Å and 3 Ga at 3.21 to 3.60 Å, where S had 2 Ga at 2.29 Å, 1 Bi at 2.85 Å and 2 S at 3.59 Å, and lies 1.6 Å off the site, and one Bi atom has moved 1.3 Å towards the defect's site."], "on_the_method": {"known_error": "Twenty donors' levels were 0.13 eV from measured ones on average, but the eight deeper than 0.1 eV were 0.3 off and the worst 1.2."}}, "run_times": {"this_property": ["Our DFT code, r²SCAN single point (28 atoms, 18 k-points): 13 s on 4 vCPUs (Intel Xeon 6975P-C).", "Our DFT code, HSE06 single point with band energies (28 atoms, 18 k-points, bands at 4 k-points): 2.9 min on 32 vCPUs (AMD EPYC).", "Our DFT code, r²SCAN single point with band energies (28 atoms, 32 k-points, bands at 4 k-points): 20 s on 4 vCPUs (Intel Xeon 6975P-C).", "Our DFT code, r²SCAN DFPT Γ-point phonons, permittivity and Born charges with their ground state (28 atoms, 18 k-points, further k-points of its own for the field's response): 98 s on 16 vCPUs (AMD EPYC).", "pydefect, finite-size charge corrections, 42 runs: 2 to 5 s each on 4 vCPUs, summing to 1.9 min.", "Its runs, timed or not, include those on the perfect crystal, and the semilocal search for the defect's structures."]}}